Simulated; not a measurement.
{"formula": "Au2ZrSn", "space_group": "P4/mmm", "property": "electric field gradients and quadrupole couplings", "method": {"name": "r²SCAN", "program": "dft", "known_error": "These runs use's own PAW data, which differ from the ground state's."}, "notes": ["The gradients are for atoms at rest. Vzz is the tensor's principal value of largest size. A coupling is the size of eQVzz/h, for the isotope's tabulated quadrupole moment Q (Stone, IAEA, INDC(NDS)-0833, 2021).", "Spin–orbit coupling is left out, which can move the gradients at and beside Au and Sn. In our tests it moved some heavy elements' by next to nothing, and Bi's in Bi₂Se₃ by over half."], "caution": "Some of these results are doubtful; see the notes after them.", "values": {"sites": {"Au": {"Vzz_1e21_V_per_m2": 6.83, "asymmetry": 0.65, "Vzz_axis": "at right angles to c", "isotope": "197Au", "quadrupole_coupling_size_MHz": 90.4, "highest_NQR_line_MHz": 48.3}, "Zr": {"Vzz_1e21_V_per_m2": -0.72, "asymmetry": 0.0, "isotope": "91Zr", "quadrupole_coupling_size_MHz": 3.07, "highest_NQR_line_MHz": 0.92}, "Sn": {"Vzz_1e21_V_per_m2": 26.0, "asymmetry": 0.0}}}, "structure": {"cell": {"a": 4.255, "c": 4.349}, "sites": [["Au", "2e", 0, 0.5, 0.5], ["Zr", "1a", 0, 0, 0], ["Sn", "1c", 0.5, 0.5, 0]], "relaxed_in": "r²SCAN", "starting_structure": "a calculated one from the Alexandria database"}, "ground_state": {"method": "r²SCAN", "program": "dft", "energy_above_hull_meV_per_atom": 92, "magnetic_order": "none"}, "notes_on_the_results": {"notes": ["By Löwdin's projections in the DFT code, Au's d orbitals hold 9.64 electrons, and dxy + dx²−y² − (dxz + dyz)/2 − dz² is −0.06, with z along the axis of Vzz. These counts move charge from anions to cations, so they compare only between sites with like neighbours, and to about 0.03 electron. A positive imbalance makes Vzz more positive, but uneven p orbitals, which aren't counted, often outweigh it.", "The gradient at Au is less sure than the known error says. Those of linear gold(I) were 11 to 38% too small, and those of square-planar gold(III) up to 1.9 mm/s off, most of all where the measured one is near zero.", "At Zr and Sn, a coarser mesh of k-points may change the gradient by up to a quarter, or by 0.04 × 10²¹ V/m² where it is small."]}, "run_times": {"this_property": ["r²SCAN single point with electric field gradients (4 atoms, 12,168 k-points): 2.2 min on 4 vCPUs (Intel Xeon).", "r²SCAN single point with electric field gradients on a coarser k-mesh as a check (4 atoms, 5,096 k-points): 63 s on 4 vCPUs (Intel Xeon).", "r²SCAN single point (4 atoms, 2,560 k-points): 20 s on 4 vCPUs (AMD EPYC).", "Together these used 15 vCPU-minutes."]}}